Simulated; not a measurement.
{"formula": "Hf3N4", "space_group": "I-43d", "property": "large polarons", "method": {"name": "r²SCAN, by Fröhlich's model and Feynman's solution of it, from the band masses, the Born charges and the vibrations at Γ", "program": "dft", "known_error": "In our tests on six simple semiconductors and halides, the electrons' coupling lay within 20% of the value that follows from measurements in five (listed by Devreese, arXiv:cond-mat/0004497) and was half of it in CuCl (whose measured phonon we took from memory), and holes, edges of d or f bands and compounds of Pb, Bi or Po weren't tested."}, "notes": ["Spin–orbit coupling is left out. Where the edge is made of the p, d or f levels of Hf, it can change a mass severalfold, and the other values change with the mass.", "Masses are in electron masses, at the polar phonons' energy from each band edge, and α is the Fröhlich coupling. The model leaves out short-range forces, which can trap a carrier whatever its α.", "The remaining notes are on the crystal's structure and ground state.", "The measured crystal that matches it was made under high pressure, and may be only metastable at normal pressure.", "A real form can lie above another if it is made at high pressure or temperature. DFT can also misrank two forms, as r²SCAN puts rutile above anatase, and hcp Co above bcc.", "The gap in r²SCAN is typically 20 to 30% too narrow, by our tests.", "With spin–orbit coupling a gap in r²SCAN is usually too narrow, so it needn't be nearer the real one than the gap without."], "caution": "Some of these results are doubtful; see the notes after them.", "values": {"electron_frohlich_coupling": 0.642, "electron_polaron_binding_meV": 49, "electron_polaron_mass_m_e": 0.45, "hole_frohlich_coupling": 0.881, "hole_polaron_binding_meV": 67, "hole_polaron_mass_m_e": 1.0, "mean_longitudinal_polar_phonon_meV": 75}, "structure": {"cell": {"a": 6.707}, "sites": [["Hf", "12a", 0.375, 0, 0.25], ["N", "16c", 0.065, 0.065, 0.065]], "relaxed_in": "r²SCAN", "starting_structure": "a measured one from the Crystallography Open Database"}, "ground_state": {"method": "r²SCAN", "program": "dft", "energy_above_hull_meV_per_atom": 87, "magnetic_order": "none"}, "notes_on_the_results": {"notes": ["ε∞ is 10.09 and ε₀ is 41.0, and 1/ε∞ − 1/ε₀, as a mean over directions, is 0.0747. The longitudinal polar modes that screen most lie at about 79 meV.", "Electrons, at Γ: the conductivity mass is 0.41, and α uses ⟨√m⟩² = 0.41, over 2 bands. Summed over the polar modes, α is 0.64, and with a mean phonon of 75 meV the length √(ħ/2mω) is 11.2 Å. The polaron is bound by 48.7 meV, and its mass is 0.45.", "Holes, at Γ: the conductivity mass is 0.85, and α uses ⟨√m⟩² = 0.76, over 3 bands. Summed over the polar modes, α is 0.88, and with a mean phonon of 75 meV the length √(ħ/2mω) is 8.2 Å. The polaron is bound by 67.0 meV, and its mass is 1.0. By direction and band, the masses run from about 0.22 to 1.6 or more, so one mass stands for them only roughly.", "With so narrow a calculated gap, ε∞ and a light band's mass can be far off, and the polarons' values with them.", "The remaining notes are on the crystal's structure and ground state.", "The crystal lies 87 meV per atom above another structure of this formula, one from OQMD in space group C2/m."]}, "run_times": {"this_property": ["r²SCAN DFPT Γ-point phonons, permittivity and Born charges with their ground state (14 atoms, 6×6×6 k-mesh, 8×8×8 k-mesh for the field's response in a reduced basis): 4.4 min on 16 vCPUs (AMD EPYC).", "r²SCAN single point with band energies (14 atoms, 4×4×4 k-mesh, bands at 49 k-points): 33 s on 4 vCPUs (AMD EPYC).", "Together these used 72 vCPU-minutes."]}}